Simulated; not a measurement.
{"formula": "YZrRhIr", "space_group": "P4mm", "property": "Mössbauer parameters", "of": {"nucleus": "193Ir"}, "method": {"name": "r²SCAN", "program": "dft", "known_error": "These runs use's own PAW data, which differ from the ground state's."}, "notes": ["Spin–orbit coupling is left out, which can move the gradients at and beside Ir. In our tests it moved some heavy elements' by next to nothing, and Bi's in Bi₂Se₃ by over half."], "values": {"sites": {"Ir": {"isomer_shift_mm_per_s": 1.52, "quadrupole_splitting_mm_per_s": -0.31, "Vzz_1e21_V_per_m2": -2.02, "asymmetry": 0, "Vzz_axis": "along c (towards a neighbouring Rh)"}}}, "structure": {"cell": {"a": 3.289, "c": 7.012}, "sites": [["Y", "1a", 0, 0, 0], ["Zr", "1a", 0, 0, 0.4982], ["Rh", "1b", 0.5, 0.5, 0.7208], ["Ir", "1b", 0.5, 0.5, 0.2744]], "relaxed_in": "r²SCAN", "starting_structure": "a calculated one from the Alexandria database"}, "ground_state": {"method": "r²SCAN", "program": "dft", "energy_above_hull_meV_per_atom": 47, "magnetic_order": "none"}, "notes_on_the_results": {"notes": ["The parameters are for atoms at rest. Velocities are for the γ ray of 73 keV. The splitting has the sign of eQVzz, for the ground level's tabulated quadrupole moment Q of +751 mb (Stone, IAEA, INDC(NDS)-0833, 2021).", "By Löwdin's projections in the DFT code, Ir's d orbitals hold 8.08 electrons, and dxy + dx²−y² − (dxz + dyz)/2 − dz² is −0.04, with z along the axis of Vzz. These counts move charge from anions to cations, so they compare only between sites with like neighbours, and to about 0.03 electron. A positive imbalance makes Vzz more positive, but uneven p orbitals, which aren't counted, often outweigh it.", "The isomer shift is against Ir metal, from the density at the nucleus by a straight line that is fitted to the measured shifts of 7 sites. So few sites make the known error itself unsure, and five of them are complex ions, which we calculated in salts of our own choice."]}, "run_times": {"this_property": ["r²SCAN single point with electric field gradients (4 atoms, 12,672 k-points): 2.4 min on 4 vCPUs (Intel Xeon).", "r²SCAN single point with electric field gradients on a coarser k-mesh as a check (4 atoms, 5,184 k-points): 77 s on 4 vCPUs (Intel Xeon).", "r²SCAN single point (4 atoms, 2,700 k-points): 32 s on 4 vCPUs (AMD EPYC).", "Together these used 17 vCPU-minutes."]}}